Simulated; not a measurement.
{"formula": "Al2(CN2)3", "space_group": "R-3c", "property": "infrared spectrum", "method": {"name": "r²SCAN, from the harmonic vibrations at Γ and the Born charges", "program": "dft", "known_error": "In our tests of r²SCAN on 200 measured infrared and Raman lines of 41 crystals, half of the frequencies were within 1.6% and nine in ten within 7%, soft ones worst, but no intensity was compared with a measurement."}, "notes": ["By symmetry, the optical modes are 5A1g + 11Eg, seen in Raman spectra alone; 5A2u + 10Eu, seen in infrared spectra alone; and 5A1u + 6A2g, seen in neither.", "Only a few kinds of bond are examined in naming a mode's motion, so it may also stretch others.", "The lines are at their harmonic, transverse frequencies. Stability away from Γ wasn't calculated. Intensities are areas, averaged over directions and for a mole of the formula as it's written. A relative one has the largest as 100, and is null where symmetry forbids the line. Brackets give the direction of the field that is absorbed. Only the main shares of the kinetic energy are given.", "The remaining notes are on the crystal's structure and ground state.", "The gap in r²SCAN is typically 20 to 30% too narrow, by our tests."], "structure": {"cell": {"a": 5.429, "c": 27.472}, "sites": [["Al", "12c", 0, 0, 0.1652], ["C", "18e", 0.3137, 0, 0.25], ["N", "36f", 0.001, 0.3874, 0.54]], "relaxed_in": "r²SCAN", "starting_structure": "a calculated one from the Alexandria database"}, "values": {"infrared_active_lines": 15, "strongest_line_cm-1": 2174, "its_intensity_km_per_mol": 6719, "total_intensity_km_per_mol": 13279, "highest_polar_longitudinal_frequency_cm-1": 2310, "lines": [{"frequency_cm-1": 86, "symmetry": "Eu (⊥ c)", "relative_intensity": 0, "raman_active": false, "kinetic_energy": "N 64%, Al 35%", "motion": "turns CN₂ groups"}, {"frequency_cm-1": 187, "symmetry": "Eg", "relative_intensity": null, "raman_active": true, "kinetic_energy": "N 68%, C 32%", "motion": "shifts CN₂ groups"}, {"frequency_cm-1": 230, "symmetry": "A2u (∥ c)", "relative_intensity": 0, "raman_active": false, "kinetic_energy": "N 74%, C 24%", "motion": "shifts CN₂ groups"}, {"frequency_cm-1": 234, "symmetry": "Eu (⊥ c)", "relative_intensity": 0, "raman_active": false, "kinetic_energy": "N 68%, C 27%", "motion": "shifts CN₂ groups"}, {"frequency_cm-1": 239, "symmetry": "A2g", "relative_intensity": null, "raman_active": false, "kinetic_energy": "N 64%, C 28%", "motion": "shifts CN₂ groups"}, {"frequency_cm-1": 251, "symmetry": "Eg", "relative_intensity": null, "raman_active": true, "kinetic_energy": "N 90%", "motion": "turns CN₂ groups"}, {"frequency_cm-1": 259, "symmetry": "A1u", "relative_intensity": null, "raman_active": false, "kinetic_energy": "N 92%", "motion": "turns CN₂ groups"}, {"frequency_cm-1": 285, "symmetry": "A1g", "relative_intensity": null, "raman_active": true, "kinetic_energy": "N 51%, Al 34%, C 15%"}, {"frequency_cm-1": 300, "symmetry": "Eg", "relative_intensity": null, "raman_active": true, "kinetic_energy": "N 57%, C 34%", "motion": "shifts CN₂ groups"}, {"frequency_cm-1": 318, "symmetry": "A1g", "relative_intensity": null, "raman_active": true, "kinetic_energy": "N 52%, Al 48%"}, {"frequency_cm-1": 320, "symmetry": "A2g", "relative_intensity": null, "raman_active": false, "kinetic_energy": "Al 81%, N 18%"}, {"frequency_cm-1": 348, "symmetry": "Eg", "relative_intensity": null, "raman_active": true, "kinetic_energy": "Al 54%, N 39%"}, {"frequency_cm-1": 356, "symmetry": "Eu (⊥ c)", "relative_intensity": 3, "raman_active": false, "kinetic_energy": "N 56%, Al 24%, C 20%", "motion": "shifts CN₂ groups"}, {"frequency_cm-1": 370, "symmetry": "Eu (⊥ c)", "relative_intensity": 17, "raman_active": false, "kinetic_energy": "Al 43%, N 35%, C 22%", "motion": "stretches Al–N"}, {"frequency_cm-1": 393, "symmetry": "Eg", "relative_intensity": null, "raman_active": true, "kinetic_energy": "N 66%, Al 28%", "motion": "turns CN₂ groups"}, {"frequency_cm-1": 407, "symmetry": "Eu (⊥ c)", "relative_intensity": 0, "raman_active": false, "kinetic_energy": "Al 51%, N 36%", "motion": "stretches Al–N"}, {"frequency_cm-1": 409, "symmetry": "A2u (∥ c)", "relative_intensity": 45, "raman_active": false, "kinetic_energy": "Al 60%, N 34%", "motion": "stretches Al–N"}, {"frequency_cm-1": 427, "symmetry": "Eu (⊥ c)", "relative_intensity": 4, "raman_active": false, "kinetic_energy": "N 84%", "motion": "turns CN₂ groups"}, {"frequency_cm-1": 440, "symmetry": "Eg", "relative_intensity": null, "raman_active": true, "kinetic_energy": "Al 95%", "motion": "stretches Al–N"}, {"frequency_cm-1": 457, "symmetry": "A1g", "relative_intensity": null, "raman_active": true, "kinetic_energy": "N 49%, C 33%, Al 18%", "motion": "stretches Al–N"}, {"frequency_cm-1": 466, "symmetry": "A2g", "relative_intensity": null, "raman_active": false, "kinetic_energy": "N 70%, C 21%", "motion": "turns CN₂ groups"}, {"frequency_cm-1": 467, "symmetry": "A1u", "relative_intensity": null, "raman_active": false, "kinetic_energy": "N 55%, C 40%", "motion": "shifts CN₂ groups"}, {"frequency_cm-1": 490, "symmetry": "Eg", "relative_intensity": null, "raman_active": true, "kinetic_energy": "N 64%, C 28%", "motion": "shifts CN₂ groups"}, {"frequency_cm-1": 497, "symmetry": "A2g", "relative_intensity": null, "raman_active": false, "kinetic_energy": "N 68%, C 31%", "motion": "shifts CN₂ groups"}, {"frequency_cm-1": 500, "symmetry": "A2u (∥ c)", "relative_intensity": 4, "raman_active": false, "kinetic_energy": "N 66%, C 28%", "motion": "turns CN₂ groups"}, {"frequency_cm-1": 526, "symmetry": "A1u", "relative_intensity": null, "raman_active": false, "kinetic_energy": "Al 94%"}, {"frequency_cm-1": 663, "symmetry": "Eg", "relative_intensity": null, "raman_active": true, "kinetic_energy": "C 59%, N 40%", "motion": "bends CN₂ groups"}, {"frequency_cm-1": 665, "symmetry": "Eu (⊥ c)", "relative_intensity": 8, "raman_active": false, "kinetic_energy": "C 58%, N 40%", "motion": "bends CN₂ groups"}, {"frequency_cm-1": 683, "symmetry": "A2g", "relative_intensity": null, "raman_active": false, "kinetic_energy": "C 50%, N 50%", "motion": "bends CN₂ groups"}, {"frequency_cm-1": 684, "symmetry": "A2u (∥ c)", "relative_intensity": 0, "raman_active": false, "kinetic_energy": "N 52%, C 48%", "motion": "bends CN₂ groups"}, {"frequency_cm-1": 730, "symmetry": "Eg", "relative_intensity": null, "raman_active": true, "kinetic_energy": "C 58%, N 42%", "motion": "bends CN₂ groups"}, {"frequency_cm-1": 732, "symmetry": "Eu (⊥ c)", "relative_intensity": 5, "raman_active": false, "kinetic_energy": "C 57%, N 42%", "motion": "bends CN₂ groups"}, {"frequency_cm-1": 758, "symmetry": "A1u", "relative_intensity": null, "raman_active": false, "kinetic_energy": "C 50%, N 50%", "motion": "bends CN₂ groups"}, {"frequency_cm-1": 759, "symmetry": "A1g", "relative_intensity": null, "raman_active": true, "kinetic_energy": "C 52%, N 48%", "motion": "bends CN₂ groups"}, {"frequency_cm-1": 1362, "symmetry": "Eu (⊥ c)", "relative_intensity": 0, "raman_active": false, "kinetic_energy": "N 100%", "motion": "stretches C–N symmetrically"}, {"frequency_cm-1": 1379, "symmetry": "A1u", "relative_intensity": null, "raman_active": false, "kinetic_energy": "N 99%", "motion": "stretches C–N symmetrically"}, {"frequency_cm-1": 1399, "symmetry": "Eg", "relative_intensity": null, "raman_active": true, "kinetic_energy": "N 100%", "motion": "stretches C–N symmetrically"}, {"frequency_cm-1": 1409, "symmetry": "A1g", "relative_intensity": null, "raman_active": true, "kinetic_energy": "N 100%", "motion": "stretches C–N symmetrically"}, {"frequency_cm-1": 2091, "symmetry": "Eu (⊥ c)", "relative_intensity": 11, "raman_active": false, "kinetic_energy": "C 73%, N 27%", "motion": "stretches C–N antisymmetrically"}, {"frequency_cm-1": 2105, "symmetry": "Eg", "relative_intensity": null, "raman_active": true, "kinetic_energy": "C 71%, N 29%", "motion": "stretches C–N antisymmetrically"}, {"frequency_cm-1": 2174, "symmetry": "A2u (∥ c)", "relative_intensity": 100, "raman_active": false, "kinetic_energy": "C 74%, N 26%", "motion": "stretches C–N antisymmetrically"}, {"frequency_cm-1": 2316, "symmetry": "A2g", "relative_intensity": null, "raman_active": false, "kinetic_energy": "C 69%, N 31%", "motion": "stretches C–N antisymmetrically"}]}, "ground_state": {"method": "r²SCAN", "program": "dft", "energy_above_hull_meV_per_atom": 70, "magnetic_order": "none"}, "notes_on_the_results": {"notes": ["The Born charges, as means over directions and each element's atoms, are 3.69 for Al, 1.41 for C and −1.94 for N. A line's dipole needn't follow from the mean Born charges, since their principal values run from 3.06 to 4.94 for Al, from 0.20 to 3.82 for C and from −3.63 to −0.83 for N."]}, "run_times": {"this_property": ["r²SCAN DFPT Γ-point phonons, permittivity and Born charges with their ground state (22 atoms, 49 k-points, further k-points of its own for the field's response): 25 s on 16 vCPUs (AMD EPYC)."]}}